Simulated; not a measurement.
{"series": "The ions of MI(CO)2, in the gas", "what_changes": "the central atom, M", "about": "These values are gathered from the members' own records, and the series may have further members that aren't given here. A pair of members is compared in the methods that have both. The methods disagree on it if two put it in opposite orders, each by more than any stated margin, and it's otherwise too close to tell if one is within that margin. Signs are counted likewise. A percentage is null where the mean size is within the margin. Agreement between methods doesn't show that they're right.", "quantities": [{"quantity": "the vertical ionisation energy, in eV", "methods_and_checks": ["Single points in PySCF, in a triple-zeta basis with diffuse functions (quadruple zeta for CCSD(T)), on ωB97X-D3(BJ) structures, with a shared spin–orbit shift and, unless the value is vertical, zero-point energy. A member may never have been made. The check that follows covers only the members that are marked as within it. On 24 measured vertical ionisation energies of transition metals' compounds (d⁰ and d¹⁰ halides and oxides, metallocenes and two carbonyls), ωB97M-V is off by a mean of 0.22 eV (2.3%), which passes the limit of 5% that was set beforehand, as do its trends."], "members": [{"member": "MnI(CO)2", "note": "In the reference determinant of B2GP-PLYP-D3(BJ), MnI(CO)2 is a mixture of spins (⟨S²⟩ is 6.57, against 6.00 for a pure quintet), which makes B2GP-PLYP-D3(BJ) less sure.", "ωB97M-V": 7.45, "PBE0-D3(BJ)": 7.56, "r²SCAN-D4": 7.68, "B2GP-PLYP-D3(BJ)": 7.15, "CCSD(T)": 7.16}, {"member": "FeI(CO)2", "ωB97M-V": 8.16, "PBE0-D3(BJ)": 8.16, "r²SCAN-D4": 8.26, "B2GP-PLYP-D3(BJ)": 8.21, "CCSD(T)": 7.99}, {"member": "RuI(CO)2", "ωB97M-V": 8.76, "PBE0-D3(BJ)": 8.76, "r²SCAN-D4": 8.74, "B2GP-PLYP-D3(BJ)": 8.85, "CCSD(T)": 8.81}, {"member": "CoI(CO)2", "note": "In ωB97M-V, CoI(CO)2⁺ at the neutral's structure is a mixture of spins (⟨S²⟩ is 1.49, against 0.75 for a pure doublet), and no energy is corrected for that. The run of CoI(CO)2⁺ at the neutral's structure with spin–orbit coupling didn't converge in its own spin, so its values lack that shift.", "ωB97M-V": 8.62, "PBE0-D3(BJ)": 8.72, "r²SCAN-D4": 8.74, "B2GP-PLYP-D3(BJ)": 8.71, "CCSD(T)": 8.67}, {"member": "RhI(CO)2", "ωB97M-V": 8.76, "PBE0-D3(BJ)": 8.81, "r²SCAN-D4": 8.81, "B2GP-PLYP-D3(BJ)": 8.89, "CCSD(T)": 8.82}, {"member": "IrI(CO)2", "ωB97M-V": 9.18, "PBE0-D3(BJ)": 9.17, "r²SCAN-D4": 9.1, "B2GP-PLYP-D3(BJ)": 9.37, "CCSD(T)": 9.3}], "agreement": {"margin": 0.05, "all methods": {"on_each_member's_sign": {"agree": 6, "disagree": 0}, "on_each_pair's_order": {"agree": 13, "disagree": 0, "too_close_to_tell": 2}}, "PBE0-D3(BJ) against ωB97M-V": {"on_each_member's_sign": {"agree": 6, "disagree": 0}, "on_each_pair's_order": {"agree": 13, "disagree": 0, "too_close_to_tell": 2}, "mean_difference": 0.0417, "mean_absolute_difference_as_percent_of_the_mean_size": 0.5, "mean_absolute_difference_in_changes_between_members_as_percent_of_their_mean_size": 9.0}, "r²SCAN-D4 against ωB97M-V": {"on_each_member's_sign": {"agree": 6, "disagree": 0}, "on_each_pair's_order": {"agree": 13, "disagree": 0, "too_close_to_tell": 2}, "mean_difference": 0.0667, "mean_absolute_difference_as_percent_of_the_mean_size": 1.2, "mean_absolute_difference_in_changes_between_members_as_percent_of_their_mean_size": 19.1}, "B2GP-PLYP-D3(BJ) against ωB97M-V": {"on_each_member's_sign": {"agree": 6, "disagree": 0}, "on_each_pair's_order": {"agree": 14, "disagree": 0, "too_close_to_tell": 1}, "mean_difference": 0.0417, "mean_absolute_difference_as_percent_of_the_mean_size": 1.7, "mean_absolute_difference_in_changes_between_members_as_percent_of_their_mean_size": 25.4}, "CCSD(T) against ωB97M-V": {"on_each_member's_sign": {"agree": 6, "disagree": 0}, "on_each_pair's_order": {"agree": 14, "disagree": 0, "too_close_to_tell": 1}, "mean_difference": -0.03, "mean_absolute_difference_as_percent_of_the_mean_size": 1.5, "mean_absolute_difference_in_changes_between_members_as_percent_of_their_mean_size": 25.9}}}, {"quantity": "the adiabatic ionisation energy, in eV", "methods_and_checks": ["Single points in PySCF, in a triple-zeta basis with diffuse functions (quadruple zeta for CCSD(T)), on ωB97X-D3(BJ) structures, with a shared spin–orbit shift and, unless the value is vertical, zero-point energy. A member may never have been made. Each ion has the lowest form that any start reached. Other isomers weren't searched for, and may lie lower. The check that follows covers only the members that are marked as within it. On 23 measured adiabatic ionisation energies of transition metals' compounds (small oxides, carbonyls, Cp compounds and three monofluorides), ωB97M-V is off by a mean of 0.22 eV (2.9%), which passes the limit of 5% that was set beforehand, as do its trends."], "members": [{"member": "MnI(CO)2", "note": "In the reference determinant of B2GP-PLYP-D3(BJ), MnI(CO)2 is a mixture of spins (⟨S²⟩ is 6.57, against 6.00 for a pure quintet), which makes B2GP-PLYP-D3(BJ) less sure.", "ωB97M-V": 6.92, "PBE0-D3(BJ)": 7.14, "r²SCAN-D4": 7.43, "B2GP-PLYP-D3(BJ)": 6.67, "CCSD(T)": 6.77}, {"member": "FeI(CO)2", "ωB97M-V": 7.74, "PBE0-D3(BJ)": 7.82, "r²SCAN-D4": 8.1, "B2GP-PLYP-D3(BJ)": 7.85, "CCSD(T)": 7.7}, {"member": "RuI(CO)2", "ωB97M-V": 8.34, "PBE0-D3(BJ)": 8.41, "r²SCAN-D4": 8.41, "B2GP-PLYP-D3(BJ)": 8.32, "CCSD(T)": 8.3}, {"member": "CoI(CO)2", "note": "The methods disagree on the spin of CoI(CO)2⁺: the doublet is lower in B2GP-PLYP-D3(BJ), by up to 0.40 eV. The relaxed CoI(CO)2⁺ is taken as the quartet in every method. In B2GP-PLYP-D3(BJ) the adiabatic ionisation energy is above the vertical one, by up to 0.42 eV in electronic energy, which a method's own lowest structures and states couldn't give. These are single points on ωB97X-D3(BJ)'s, so at least one of the two values is poor there. Its own record has more doubts.", "ωB97M-V": 8.41, "PBE0-D3(BJ)": 8.45, "r²SCAN-D4": 8.7, "B2GP-PLYP-D3(BJ)": 9.06, "CCSD(T)": 8.49}, {"member": "RhI(CO)2", "ωB97M-V": 8.74, "PBE0-D3(BJ)": 8.76, "r²SCAN-D4": 8.76, "B2GP-PLYP-D3(BJ)": 9.04, "CCSD(T)": 8.8}, {"member": "IrI(CO)2", "ωB97M-V": 8.87, "PBE0-D3(BJ)": 8.92, "r²SCAN-D4": 8.92, "B2GP-PLYP-D3(BJ)": 9.08, "CCSD(T)": 9.0}], "agreement": {"margin": 0.05, "all methods": {"on_each_member's_sign": {"agree": 6, "disagree": 0}, "on_each_pair's_order": {"agree": 11, "disagree": 0, "too_close_to_tell": 4}}, "PBE0-D3(BJ) against ωB97M-V": {"on_each_member's_sign": {"agree": 6, "disagree": 0}, "on_each_pair's_order": {"agree": 14, "disagree": 0, "too_close_to_tell": 1}, "mean_difference": 0.08, "mean_absolute_difference_as_percent_of_the_mean_size": 1.0, "mean_absolute_difference_in_changes_between_members_as_percent_of_their_mean_size": 8.9}, "r²SCAN-D4 against ωB97M-V": {"on_each_member's_sign": {"agree": 6, "disagree": 0}, "on_each_pair's_order": {"agree": 15, "disagree": 0}, "mean_difference": 0.217, "mean_absolute_difference_as_percent_of_the_mean_size": 2.7, "mean_absolute_difference_in_changes_between_members_as_percent_of_their_mean_size": 28.1}, "B2GP-PLYP-D3(BJ) against ωB97M-V": {"on_each_member's_sign": {"agree": 6, "disagree": 0}, "on_each_pair's_order": {"agree": 12, "disagree": 0, "too_close_to_tell": 3}, "mean_difference": 0.167, "mean_absolute_difference_as_percent_of_the_mean_size": 3.1, "mean_absolute_difference_in_changes_between_members_as_percent_of_their_mean_size": 43.4}, "CCSD(T) against ωB97M-V": {"on_each_member's_sign": {"agree": 6, "disagree": 0}, "on_each_pair's_order": {"agree": 15, "disagree": 0}, "mean_difference": 0.00667, "mean_absolute_difference_as_percent_of_the_mean_size": 1.0, "mean_absolute_difference_in_changes_between_members_as_percent_of_their_mean_size": 14.5}}}, {"quantity": "the adiabatic electron affinity, in eV", "methods_and_checks": ["Single points in PySCF, in a triple-zeta basis with diffuse functions (quadruple zeta for CCSD(T)), on ωB97X-D3(BJ) structures, with a shared spin–orbit shift and, unless the value is vertical, zero-point energy. A member may never have been made. Each ion has the lowest form that any start reached. Other isomers weren't searched for, and may lie lower. The check that follows covers only the members that are marked as within it. On 36 measured adiabatic electron affinities of transition metals' compounds (mostly oxides and carbonyls, with only two halides), ωB97M-V is off by a mean of 0.20 eV (9.8%), which passes the limit of 12% that was set beforehand, as do its trends."], "members": [{"member": "MnI(CO)2", "note": "In the reference determinant of B2GP-PLYP-D3(BJ), MnI(CO)2 is a mixture of spins (⟨S²⟩ is 6.57, against 6.00 for a pure quintet), which makes B2GP-PLYP-D3(BJ) less sure. In ωB97M-V, MnI(CO)2⁻ is a mixture of spins (⟨S²⟩ is 4.46, against 3.75 for a pure quartet), and no energy is corrected for that.", "ωB97M-V": 1.69, "PBE0-D3(BJ)": 1.88, "r²SCAN-D4": 2.18, "B2GP-PLYP-D3(BJ)": 1.64, "CCSD(T)": 1.85}, {"member": "FeI(CO)2", "note": "ωB97M-V is 0.40 eV from CCSD(T) for this value, so the main value is unsure. In ωB97M-V, FeI(CO)2⁻ is a mixture of spins (⟨S²⟩ is 2.40, against 2.00 for a pure triplet), and no energy is corrected for that.", "ωB97M-V": 1.93, "PBE0-D3(BJ)": 2.17, "r²SCAN-D4": 2.65, "B2GP-PLYP-D3(BJ)": 1.99, "CCSD(T)": 2.33}, {"member": "RuI(CO)2", "note": "ωB97M-V is 0.38 eV from CCSD(T) for this value, so the main value is unsure.", "ωB97M-V": 2.6, "PBE0-D3(BJ)": 2.67, "r²SCAN-D4": 2.76, "B2GP-PLYP-D3(BJ)": 3.17, "CCSD(T)": 2.98}, {"member": "CoI(CO)2", "note": "ωB97M-V is 0.49 eV from CCSD(T) for this value, so the main value is unsure. In ωB97M-V, CoI(CO)2⁻ is a mixture of spins (⟨S²⟩ is 0.98, against 0.75 for a pure doublet), and no energy is corrected for that.", "ωB97M-V": 1.64, "PBE0-D3(BJ)": 1.85, "r²SCAN-D4": 2.29, "B2GP-PLYP-D3(BJ)": 1.5, "CCSD(T)": 2.13}, {"member": "RhI(CO)2", "ωB97M-V": 2.36, "PBE0-D3(BJ)": 2.4, "r²SCAN-D4": 2.49, "B2GP-PLYP-D3(BJ)": 2.55, "CCSD(T)": 2.44}, {"member": "IrI(CO)2", "ωB97M-V": 2.24, "PBE0-D3(BJ)": 2.25, "r²SCAN-D4": 2.31, "B2GP-PLYP-D3(BJ)": 2.31, "CCSD(T)": 2.24}], "agreement": {"margin": 0.05, "all methods": {"on_each_member's_sign": {"agree": 6, "disagree": 0}, "on_each_pair's_order": {"agree": 11, "disagree": 3, "too_close_to_tell": 1}}, "PBE0-D3(BJ) against ωB97M-V": {"on_each_member's_sign": {"agree": 6, "disagree": 0}, "on_each_pair's_order": {"agree": 14, "disagree": 0, "too_close_to_tell": 1}, "mean_difference": 0.127, "mean_absolute_difference_as_percent_of_the_mean_size": 6.1, "mean_absolute_difference_in_changes_between_members_as_percent_of_their_mean_size": 25.0}, "r²SCAN-D4 against ωB97M-V": {"on_each_member's_sign": {"agree": 6, "disagree": 0}, "on_each_pair's_order": {"agree": 11, "disagree": 2, "too_close_to_tell": 2}, "mean_difference": 0.37, "mean_absolute_difference_as_percent_of_the_mean_size": 17.8, "mean_absolute_difference_in_changes_between_members_as_percent_of_their_mean_size": 72.2}, "B2GP-PLYP-D3(BJ) against ωB97M-V": {"on_each_member's_sign": {"agree": 6, "disagree": 0}, "on_each_pair's_order": {"agree": 14, "disagree": 0, "too_close_to_tell": 1}, "mean_difference": 0.117, "mean_absolute_difference_as_percent_of_the_mean_size": 8.7, "mean_absolute_difference_in_changes_between_members_as_percent_of_their_mean_size": 60.1}, "CCSD(T) against ωB97M-V": {"on_each_member's_sign": {"agree": 6, "disagree": 0}, "on_each_pair's_order": {"agree": 13, "disagree": 1, "too_close_to_tell": 1}, "mean_difference": 0.252, "mean_absolute_difference_as_percent_of_the_mean_size": 12.1, "mean_absolute_difference_in_changes_between_members_as_percent_of_their_mean_size": 51.0}}}, {"quantity": "the peak of the total cross section for ionisation by electrons, in Å²", "methods_and_checks": ["The binary-encounter-Bethe (BEB) model, on PySCF's Hartree–Fock orbitals with its threshold moved to DFT's ionisation energy, or on G₀W₀'s levels from ωB97X-D3(BJ). Both have core potentials beyond Ne. On 1 measured peak cross section of a transition metal's compound, BEB on Hartree–Fock's levels is off by 0.30 Å² (2.0%), but that is too few to judge."], "members": [{"member": "MnI(CO)2", "note": "In the reference determinant of B2GP-PLYP-D3(BJ), MnI(CO)2 is a mixture of spins (⟨S²⟩ is 6.57, against 6.00 for a pure quintet), which makes B2GP-PLYP-D3(BJ) less sure.", "BEB on Hartree–Fock's levels": 13.1, "BEB on G₀W₀'s levels": 15.3}, {"member": "FeI(CO)2", "BEB on Hartree–Fock's levels": 12.9, "BEB on G₀W₀'s levels": 15.1}, {"member": "RuI(CO)2", "BEB on Hartree–Fock's levels": 14.7, "BEB on G₀W₀'s levels": 17.0}, {"member": "CoI(CO)2", "BEB on Hartree–Fock's levels": 13.0, "BEB on G₀W₀'s levels": 14.7}, {"member": "RhI(CO)2", "BEB on Hartree–Fock's levels": 14.8, "BEB on G₀W₀'s levels": 17.2}, {"member": "IrI(CO)2", "BEB on Hartree–Fock's levels": 15.0, "BEB on G₀W₀'s levels": 17.2}], "agreement": {"BEB on G₀W₀'s levels against BEB on Hartree–Fock's levels": {"on_each_member's_sign": {"agree": 6, "disagree": 0}, "on_each_pair's_order": {"agree": 13, "disagree": 1, "too_close_to_tell": 1}, "mean_difference": 2.17, "mean_absolute_difference_as_percent_of_the_mean_size": 15.6, "mean_absolute_difference_in_changes_between_members_as_percent_of_their_mean_size": 21.7}}}, {"quantity": "the mean static electronic polarisability, in Å³", "methods_and_checks": ["ωB97M-V without its VV10 term, in PySCF, with all electrons in x2c-TZVPPall and diffuse functions. The polarisability is the electronic part alone, from the dipole in small static fields. The check that follows covers only the members that are marked as within it. On 16 measured polarisabilities (of hydrides, halides, three metallocenes and OsO4), ωB97M-V is off by a mean of 0.31 Å³ (3.6%), which passes the limit of 6% that was set beforehand, as do its trends."], "members": [{"member": "MnI(CO)2", "note": "In the reference determinant of B2GP-PLYP-D3(BJ), MnI(CO)2 is a mixture of spins (⟨S²⟩ is 6.57, against 6.00 for a pure quintet), which makes B2GP-PLYP-D3(BJ) less sure.", "ωB97M-V": 16.1}, {"member": "FeI(CO)2", "ωB97M-V": 15.1}, {"member": "RuI(CO)2", "ωB97M-V": 15.8}, {"member": "CoI(CO)2", "ωB97M-V": 14.4}, {"member": "RhI(CO)2", "ωB97M-V": 15.5}, {"member": "IrI(CO)2", "ωB97M-V": 15.6}]}]}